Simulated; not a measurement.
{"formula": "Ca2ZnN2", "space_group": "I4/mmm", "property": "point defect", "of": {"defect": "N vacancy"}, "method": {"name": "DD-RSH-CAM supercell at one k-point, with the atoms held where r²SCAN left them after a search in PBEsol, and corrected for its size", "program": "VASP 6.6.1, with our DFT code for the band gap and the permittivities, and pydefect 0.10.1 for the correction", "known_error": "Seven anion vacancies' levels were 0.2 eV from measured ones on average."}, "notes": ["Charges from +3 to +1 were calculated, in a supercell of 60 atoms whose images lie 10.1 Å apart. There, at one mean-value k-point, away from Γ, VASP relaxed four defect structures with PBEsol, and then, with r²SCAN, the best at each charge that the defect held. A relaxation stops, often at its first step in the second functional, once it is predicted to gain under 4 meV more in the first or 8 meV in the second, and that gain is counted. One that runs out of steps may have up to 50 meV left. The size correction (after Kumagai and Oba) uses a static permittivity of 14.0 to 14.1 by axis.", "A shallow level's depth isn't the hybrid's own, since the model takes its mass and permittivity from the study in r²SCAN."], "caution": "Some of these results are doubtful; see the notes after them.", "values": {"host_band_gap_eV": 2.1, "stable_charges": [1, 0], "further_charges_may_be_stable": true, "transition_levels": [{"charges": "+1/0", "above_valence_band_eV": 2.02, "below_conduction_band_eV": 0.08, "kind": "shallow donor"}]}, "structure": {"cell": {"a": 3.571, "c": 12.503}, "sites": [["Ca", "4e", 0, 0, 0.3369], ["Zn", "2a", 0, 0, 0], ["N", "4e", 0, 0, 0.1456]], "relaxed_in": "r²SCAN", "starting_structure": "a measured one from the Crystallography Open Database"}, "ground_state": {"method": "r²SCAN", "program": "our DFT code", "energy_above_hull_meV_per_atom": 0, "magnetic_order": "none"}, "notes_on_the_results": {"notes": ["VASP then ran DD-RSH-CAM on one of the defect's structures and on the perfect cell, with the atoms held. Those are the states that were stable in r²SCAN or might become so, and the hybrid hasn't tested any other charge. The valence-band top is the perfect cell's highest level, moved by r²SCAN's step from its k-point to the true top, and the gap of 2.1 eV is DD-RSH-CAM's by our DFT code. DD-RSH-CAM's share of exact exchange falls from 100% at short range to 17% at long range, which is the inverse of the crystal's electronic permittivity, and is half way between at 0.4 Å.", "As the Fermi level rises through the gap, the defect's charge goes from +1 to 0. (+1/0) is shallow: no supercell had that charge, and a hydrogen-like model with a calculated band mass of 1.2 free-electron masses binds it by roughly 0.083 eV. No negative state was found to be stable in the gap.", "Counting from the valence-band top, the study from r²SCAN's energies, in HSE06's gap of 1.6 eV, has (+1/0) shallow, about 0.083 eV from the conduction-band bottom by a hydrogen-like model.", "At a charge of +1, its nearest Zn (at first 1.82 Å away) moves about 0.1 Å inwards.", "No run was made at a charge of 0, so a deeper state there isn't ruled out. No run was made at a negative charge, since the search stops where PBEsol shows no level of the defect's own for more electrons, so such a state isn't ruled out.", "The remaining notes are on the crystal's structure and ground state.", "At its size, the gap in r²SCAN is typically 20 to 40% too narrow, by our tests, and can be under half the real one."]}, "run_times": {"this_property": ["Our DFT code, r²SCAN DFPT permittivity and Born charges with their ground state (5 atoms, 288 k-points, further k-points of its own for the field's response): 21 s on 4 vCPUs (AMD EPYC).", "Our DFT code, RPA@r²SCAN dielectric matrix at one q-point with its ground state (5 atoms, 9 k-points, 716 empty bands, 150 eV screening cutoff): 7 s on 4 vCPUs (AMD EPYC).", "Our DFT code, DD-RSH-CAM single point (5 atoms, 243 k-points): 21 s on 16 vCPUs (AMD EPYC).", "Our DFT code, DD-RSH-CAM's screened stand-in single point with band energies (5 atoms, 243 k-points, bands at 4 k-points): 47 s on 16 vCPUs (AMD EPYC).", "Our DFT code, r²SCAN single point (5 atoms, 147 k-points): 5 s on 4 vCPUs (AMD EPYC).", "Our DFT code, HSE06 single point with band energies (5 atoms, 243 k-points, bands at 4 k-points): 34 s on 16 vCPUs (AMD EPYC).", "Our DFT code, r²SCAN single point with band energies (5 atoms, 243 k-points, bands at 4 k-points): 5 s on 4 vCPUs (AMD EPYC).", "Our DFT code, r²SCAN DFPT Γ-point phonons, permittivity and Born charges with their ground state (5 atoms, 288 k-points, further k-points of its own for the field's response): 30 s on 4 vCPUs (Intel Xeon 6975P-C).", "pydefect, finite-size charge corrections, 6 runs: 2 to 3 s each on 4 vCPUs (Intel Xeon), summing to 13 s.", "Its runs, timed or not, include those on the perfect crystal, and the semilocal search for the defect's structures."]}}